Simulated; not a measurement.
{"formula": "Cu2CdGeSeS3", "space_group": "Cm", "property": "point defect", "of": {"defect": "Fe on Cu's site"}, "method": {"name": "DD-RSH-CAM supercell at one k-point, with the atoms held where r²SCAN left them after a search in PBEsol, and corrected for its size", "program": "VASP 6.6.1, with our DFT code for the band gap and the permittivities, and pydefect 0.10.1 for the correction", "known_error": "Only four levels of V to Ni in semiconductors were checked, which were 0.5 eV from measured ones on average and up to 1.2."}, "notes": ["Charges from +3 to −1 were calculated, in a supercell of 48 atoms whose images lie 10.3 Å apart. There, at one mean-value k-point, away from Γ, VASP relaxed 25 defect structures with PBEsol, and then, with r²SCAN, the best at each charge that the defect held. A relaxation stops, often at its first step in the second functional, once it is predicted to gain under 4 meV more in the first or 8 meV in the second, and that gain is counted. One that runs out of steps may have up to 50 meV left. The size correction (after Kumagai and Oba) uses a static permittivity of 11.4 to 11.7 by axis.", "Where Fe has a partly filled d or f shell, its levels are less sure, since its structures and spins come from semilocal functionals, and a hybrid too can misplace such a shell.", "Only the nearest neighbours are listed, so longer bonds may be left out.", "The remaining notes are on the crystal's structure and ground state.", "r²SCAN puts Cu's and Ag's filled d levels too high, so such a compound's gap is typically 0.6 to 1.1 eV too narrow, and can close."], "caution": "Some of these results are doubtful; see the notes after them.", "structure": {"cell": {"a": 7.872, "b": 7.862, "c": 6.581, "beta": 126.17}, "sites": [["Cu", "4b", 0, 0.2353, 0], ["Cd", "2a", 0.4909, 0, 0.4775], ["Ge", "2a", 0.9838, 0, 0.4829], ["Se", "2a", 0.3571, 0, 0.762], ["S", "2a", 0.8914, 0, 0.7488], ["S", "4b", 0.3561, 0.2743, 0.2184]], "relaxed_in": "r²SCAN", "starting_structure": "a calculated one from the Open Quantum Materials Database"}, "values": {"host_band_gap_eV": 1.87, "stable_charges": [1, 0], "further_charges_may_be_stable": true, "transition_levels": [{"charges": "+1/0", "above_valence_band_eV": null, "below_conduction_band_eV": null}]}, "ground_state": {"method": "r²SCAN", "program": "our DFT code", "energy_above_hull_meV_per_atom": 14, "magnetic_order": "none"}, "notes_on_the_results": {"notes": ["VASP then ran DD-RSH-CAM on four of the defect's structures and on the perfect cell, with the atoms held. Those are the states that were stable in r²SCAN or might become so, with any other spin that lay lowest in PBEsol but that neither of the two could hold, and the hybrid hasn't tested any other charge. The valence-band top is the perfect cell's highest level, moved by r²SCAN's step from its k-point to the true top, and the gap of 1.9 eV is DD-RSH-CAM's by our DFT code. DD-RSH-CAM's share of exact exchange falls from 100% at short range to 11% at long range, which is the inverse of the crystal's electronic permittivity, and is half way between at 0.4 Å. In our tests DD-RSH-CAM gives Cu₂O its measured gap, but makes those of CuCl, CuBr and CuI 0.5 to 0.8 eV too wide.", "As the Fermi level rises through the gap, the defect's charge goes from +1 to 0. (+1/0) isn't settled: at a charge of 0, a further electron may well be held like the one before it, but this method can't show by how much. It isn't known whether the defect can turn negative.", "Counting from the valence-band top, the study from r²SCAN's energies, in HSE06's gap of 1.4 eV, has (+1/0) at 1.10 eV. That puts (+1/0) 0.31 eV below HSE06's conduction-band bottom.", "At a charge of +1, with four unpaired electrons and 97% of the atoms' spin on one Fe, it has 3 S at 2.32 Å and 1 Se at 2.45 Å, where Cu had 3 S at 2.29 Å and 1 Se at 2.44 Å.", "In DD-RSH-CAM some of the charge is in a band at a charge of +3, so that state is left out.", "These further numbers aren't settled. By DD-RSH-CAM's own states, at +3, +1, 0 and −1, (+1/0) lies 0.53 eV inside the conduction band. The energy of so spread an electron depends on the cell. At its one k-point, the perfect crystal's lowest empty level lies 0.88 eV above the conduction-band bottom, and the electron gains up to 0.21 eV by exchange with itself."]}, "run_times": {"this_property": ["Our DFT code, r²SCAN DFPT permittivity and Born charges with their ground state (8 atoms, 245 k-points, further k-points of its own for the field's response): 9.6 min on 4 vCPUs (Intel Xeon Platinum 8488C).", "Our DFT code, RPA@r²SCAN dielectric matrix at one q-point with its ground state (8 atoms, 4 k-points, 686 empty bands, 150 eV screening cutoff): 19 s on 16 vCPUs (Intel Xeon).", "Our DFT code, DD-RSH-CAM single point (8 atoms, 100 k-points): 2.3 min on 16 vCPUs (Intel Xeon).", "Our DFT code, DD-RSH-CAM's screened stand-in single point with band energies (8 atoms, 100 k-points, bands at 2 k-points): 1.9 min on 16 vCPUs (Intel Xeon).", "Our DFT code, r²SCAN single point (8 atoms, 60 k-points): 10 s on 4 vCPUs (Intel Xeon 6975P-C).", "Our DFT code, HSE06 single point with band energies (8 atoms, 100 k-points, bands at 2 k-points): 41 s on 16 vCPUs (AMD EPYC).", "Our DFT code, r²SCAN single point with band energies (8 atoms, 128 k-points, bands at 4 k-points): 9 s on 4 vCPUs (AMD EPYC).", "Our DFT code, r²SCAN DFPT Γ-point phonons, permittivity and Born charges with their ground state (8 atoms, 245 k-points, further k-points of its own for the field's response): 5.5 min on 4 vCPUs (AMD EPYC 9R45).", "pydefect, finite-size charge corrections, 29 runs: 2 to 3 s each on 4 vCPUs (AMD EPYC), summing to 61 s.", "Its runs, timed or not, include those on the perfect crystal, and the semilocal search for the defect's structures."]}}